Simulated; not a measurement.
{"formula": "Cs3TlSe3", "space_group": "C2/m", "property": "Bader charges", "method": {"name": "r²SCAN+rVV10, with Bader's analysis of the density", "program": "our DFT code", "known_error": "In our tests on over 100 crystals, our DFT code's and VASP's mean charges of an element differed by 0.01 e in the median, and by about 0.3 e at most, in perchlorates, where our DFT code's match a calculation with all the electrons."}, "notes": ["Sites are numbered by element in the order of the structure's list, and are given only where an element's atoms differ by 0.05 e or more.", "A Bader charge is not an oxidation state: in a salt it's usually smaller, and in an alloy it also counts how the atoms share the space.", "Our own script averages the atoms' charges, and gives any maximum of the density on a bond between two like atoms of a non-metal or metalloid to those atoms.", "The values leave out spin–orbit coupling.", "The remaining notes are on the crystal's structure and ground state.", "The gap in r²SCAN+rVV10 is typically 20 to 30% too narrow, by our tests."], "structure": {"cell": {"a": 9.723, "b": 14.216, "c": 8.593, "beta": 102.34}, "sites": [["Cs", "4g", 0, 0.1699, 0], ["Cs", "4h", 0, 0.2453, 0.5], ["Cs", "4i", 0.3903, 0, 0.1509], ["Tl", "4i", 0.1757, 0, 0.6564], ["Se", "4i", 0.1052, 0, 0.3315], ["Se", "8j", 0.2009, 0.3476, 0.2142]], "relaxed_in": "r²SCAN+rVV10", "starting_structure": "a calculated one from the Open Quantum Materials Database"}, "values": {"mean_charges_e": {"Cs": 0.78, "Tl": 0.67, "Se": -1.01}, "charges_of_unlike_sites_e": {"Se1": -0.94, "Se2": -1.04}, "mean_basin_volumes_Å3": {"Cs": 40.9, "Tl": 26.1, "Se": 44.5}}, "ground_state": {"method": "r²SCAN+rVV10", "program": "our DFT code", "energy_above_hull_meV_per_atom": 6, "magnetic_order": "none"}, "notes_on_the_results": {"notes": ["The basins leave out 3% of the cell, where the density is under 0.001 electrons per bohr³.", "The remaining notes are on the crystal's structure and ground state.", "The crystal lies 6 meV per atom above another structure of this formula, one built by analogy with a form of Cs₃GaSe₃, in space group P2_1/c."]}, "run_times": {"this_property": ["Our DFT code, r²SCAN+rVV10 single point with Bader charges (14 atoms, 80 k-points): 25 s on 16 vCPUs (Intel Xeon)."]}}